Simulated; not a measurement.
{"material": "amorphous Al₅₆Hf₃₄Ti₁₀ oxide", "family": "amorphous high-κ oxides", "design": {"base": "Al", "second": "Ti", "second_percent": 10, "third": "Hf", "third_percent": 34, "fourth": null, "fourth_percent": 0, "nitrogen": 0}, "nominal_atomic_percent": {"Al": 20.59, "Hf": 12.5, "O": 63.24, "Ti": 3.68}, "method": "The learned potential PET-MAD-S 1.6 cooled 6 melts of about 99 atoms (starting temperature 3900 to 4400 K) at 86 to 97 K/ps, with its pressure corrected to DFT's, to 45% of their starting temperature, and then to 300 K in a few ps. r²SCAN+rVV10 then relaxed each glass's atoms and volume at 0 K. Springs kept the hot anions from pairing. So fast a quench leaves more disorder than a real glass has, and the composition may really crystallise or unmix. VASP then calculated the cells in r²SCAN+rVV10 at one k-point, without spin. A learned potential proposes how the ions follow a strain or a field, and directions in which it slides are pinned. That can leave one cell's modulus a fifth too high. The moduli are Voigt's averages, an upper bound. Neighbours are counted within 1.32 times the cation's usual distance to its three nearest anions, and their means are over the cations. The mean bond length averages each kind of bond's median. The formation energy is from the elements' crystals and molecules, with no correction. The electrons' responses are plain r²SCAN's. The spectrum is of independent electrons on a finer mesh, with the empty bands raised by HSE06's shift. Tauc's line is fitted where α is 30,000 to 100,000 per cm, and no gap is given where it ends well below the cells' lowest transitions. The index is at 633 nm, from ε∞ in a finite field, with that spectrum's dispersion.", "check_against_measurements": {"summary": "Against measurements on dense films and bulk glasses of oxides and oxynitrides, this method's mean error, and its root-mean-square error in a change, were: density 1% low and 5% (45 cases); Young's modulus 18% low and 21% (29 cases); index 1% high and 3% (34 cases); dielectric constant κ 3% low and 37% (76 cases); Tauc gap 13% low and 23% (31 cases, and 1 with no value). Over amorphous materials of all sorts, they were 1% high and 2% for 50 bond lengths, and 1% high and 13% for 53 coordination numbers. No formation energy or thermal conductivity was compared.", "properties": {"density": {"bar": "met", "least_change_taken_as_resolved": "12%"}, "Young's modulus": {"bar": "missed, with an error in a change of 21% (23% among films), against a bar of 11% and 64% for predicting no change", "least_change_taken_as_resolved": "26%"}, "refractive index": {"bar": "missed, with an error in a change of 4.1% among films, against a bar of 3.5% and 19% for predicting no change", "least_change_taken_as_resolved": "7%"}, "dielectric constant κ": {"bar": "missed, with an error in a change of 37% (45% among films), against a bar of 15% and 90% for predicting no change", "least_change_taken_as_resolved": "57%"}, "Tauc gap": {"bar": "missed, with an error in a change of 23%, against a bar of 9% and 39% for predicting no change", "least_change_taken_as_resolved": "26%"}, "mean bond length": {"bar": "missed, with an error in a change of 2.7% among films, against a bar of 2% and 22% for predicting no change", "least_change_taken_as_resolved": "4%"}, "mean coordination number": {"bar": "missed, with an error in a change of 13% (15% among films), against a bar of 10% and 69% for predicting no change", "least_change_taken_as_resolved": "17%"}}}, "density_g_per_cm3": {"mean": 5.858, "standard_error": 0.068, "cells": 6}, "youngs_modulus_gpa": {"mean": 151.897, "standard_error": 8.176, "cells": 6}, "refractive_index": {"mean": 1.936, "standard_error": 0.002, "cells": 4}, "static_dielectric_constant": {"mean": 15.024, "standard_error": 0.769, "cells": 4}, "tauc_gap_ev": {"mean": 4.461, "standard_error": 0.142, "cells": 4}, "mean_coordination": {"mean": 5.381, "standard_error": 0.025, "cells": 6}, "mean_bond_length_angstrom": {"mean": 1.95, "standard_error": 0.002, "cells": 6}, "formation_energy_ev_per_atom": {"mean": -3.411, "standard_error": 0.008, "cells": 6}, "neighbours": {"Al": {"O": {"number": 4.648, "median_distance_angstrom": 1.815}}, "Hf": {"O": {"number": 6.514, "median_distance_angstrom": 2.109}}, "O": {"Al": {"number": 1.512, "median_distance_angstrom": 1.815}, "Hf": {"number": 1.285, "median_distance_angstrom": 2.109}, "Ti": {"number": 0.331, "median_distance_angstrom": 1.949}}, "Ti": {"O": {"number": 5.636, "median_distance_angstrom": 1.949}}}, "spectrum": {"note": "Near and below the gap it includes the defect states that so fast a quench leaves.", "photon_energy_ev": [3.5, 4.0, 4.5, 5.0, 5.5, 6.0, 6.5, 7.0, 7.5], "epsilon_2": [0.0, 0.001, 0.03, 0.236, 0.731, 1.051, 1.273, 1.736, 2.454]}, "notes_on_the_results": {"remarks": ["HSE06's highest filled and lowest empty levels at Γ, which may be a defect's, lie 4.28, 4.57, 4.48, 4.00 eV apart in the cells. It puts the six levels on each side of the gap 1.29 eV further apart, on average, than r²SCAN does.", "Tauc's line is fitted to the cells' mean r²SCAN spectrum of independent electrons, raised by that much, where α is 30,000 to 100,000 cm⁻¹. α first reaches 10,000 cm⁻¹ at 4.75 eV and 100,000 cm⁻¹ at 5.60 eV.", "The cells' own indices are 1.942, 1.931, 1.934, 1.937, and those cells' mean density is 5.905 g/cm³."]}, "run_times": ["melt and quench on the learned potential PET-MAD-S 1.6 (with VASP's single points, to correct its pressure), 6 runs (98 to 103 atoms): 6,436 to 7,456 s each on 4 vCPUs (AMD EPYC).", "r²SCAN+rVV10 relaxation in VASP, 6 runs (98 to 103 atoms): 226 to 747 s each on 16 vCPUs (AMD EPYC, Intel Xeon).", "r²SCAN response to a field in VASP, 4 runs (98 atoms): 541 to 2,013 s each on 16 vCPUs (AMD EPYC, Intel Xeon).", "r²SCAN+rVV10 force constants in VASP, 4 runs (98 atoms): 484 to 918 s each on 16 vCPUs (AMD EPYC).", "r²SCAN+rVV10 elastic constants in VASP, 6 runs (98 to 103 atoms): 576 to 1,250 s each on 16 vCPUs (AMD EPYC, Intel Xeon).", "HSE06 levels in VASP, 4 runs (98 atoms): 160 to 258 s each on 16 vCPUs (AMD EPYC, Intel Xeon).", "r²SCAN optical spectrum in VASP, 4 runs (98 atoms): 367 to 786 s each on 16 vCPUs (AMD EPYC, Intel Xeon)."]}